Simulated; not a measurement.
{"formula": "Zr2InC", "space_group": "P6_3/mmc", "property": "relaxed structure and ground state", "method": {"name": "RPBE", "program": "dft", "in_general": "The crystal is relaxed with density functional theory in a plane-wave PAW code, using RPBE, a GGA functional, with spin. DFT starts from a learned potential's guess (PET-MAD or PET-OMat) where that lies near the starting structure, and from the starting structure too where the guess goes far. A few collinear magnetic orders are tried wherever a moment survives, and the relaxation keeps the starting symmetry unless such an order lowers it. All this is at 0 K, for perfectly ordered crystals, without zero-point energy, spin–orbit coupling, a Hubbard U or long-range dispersion forces."}, "structure": {"cell": {"a": 3.387, "c": 15.227}, "sites": [["Zr", "4f", "1/3", "2/3", 0.5814], ["In", "2c", "1/3", "2/3", 0.25], ["C", "2a", 0, 0, 0]], "relaxed_in": "RPBE", "starting_structure": "a calculated one from the Materials Project", "before_relaxation": {"space_group": "P6_3/mmc", "cell": {"a": 3.363, "c": 15.034}, "sites": [["Zr", "4f", "1/3", "2/3", 0.5823], ["In", "2c", "1/3", "2/3", 0.25], ["C", "2a", 0, 0, 0]]}}, "values": {"volume_Å3_per_atom": 18.9, "density_g_per_cm3": 6.79, "formation_energy_eV_per_atom": -0.696, "band_gap_eV": 0.0, "magnetic_order": "none"}, "notes_on_the_results": {"notes": ["Relaxed Zr₂InC: space group P6_3/mmc, 8 atoms in the primitive cell, 18.90 Å³ per atom, 6.79 g/cm³", "Neighbours: Zr has 3 C at 2.31 Å, 9 Zr (3 at 3.16 and 6 at 3.39 Å) and 3 In at 3.23 Å. In has 6 Zr at 3.23 Å and 6 In at 3.39 Å [anticuboctahedron]. C has 6 Zr at 2.31 Å [CZr₆ octahedron, angles 86 to 94°].", "Formation energy: −0.696 eV per atom, from hcp Zr (space group P6_3/mmc), tetragonal In (space group I4/mmm) and graphite (space group P6_3/mmc).", "Magnetism: no moments. No lower state came from starting with parallel spins.", "Band gap (RPBE): none, so it is a metal. Its electrons could fill whole bands, but these overlap the next by at least 1.75 eV. The density of states at the Fermi level, averaged over about 0.1 eV, is 0.28 per eV per atom."]}, "run_times": {"this_calculation": ["RPBE single point, 5 runs (8 atoms): from 10 s (363 k-points, spin-polarised, light settings) to 25 s (900 k-points) on 4 vCPUs, summing to 78 s.", "RPBE relaxation (8 atoms, 363 k-points, 6 steps): 30 s on 4 vCPUs (Intel Xeon).", "RPBE single point with band energies (8 atoms, 432 k-points, bands at 144 k-points): 27 s on 4 vCPUs (Intel Xeon).", "Together these used 9.0 vCPU-minutes."]}}